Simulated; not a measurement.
{"formula": "SnOF2", "space_group": "P2_1", "property": "band gap", "method": {"name": "HSE06, without phonons or spin–orbit coupling, but for the values that name the coupling", "program": "dft", "known_error": "In our tests on 31 oxides and halides of Zn, Cd, Ga, In, Ge, Sn or Sb, HSE06's gap was nearly always narrower than the measured one, by 0.55 eV on average."}, "notes": ["The change that spin–orbit coupling makes to the gap is from HSE06 made self-consistent with it.", "Coordinates of k are in the reciprocal axes of the conventional cell."], "values": {"band_gap_eV": 3.15, "gap_type": "indirect", "valence_top_at": "zone-boundary point k = (0.5, 0, 0)", "conduction_bottom_at": "Γ", "least_direct_gap_eV": 3.24, "least_direct_gap_at": "Γ", "band_gap_with_spin_orbit_eV": 3.15, "least_direct_gap_with_spin_orbit_eV": 3.24}, "structure": {"cell": {"a": 4.975, "b": 7.377, "c": 5.576, "beta": 101.3}, "sites": [["Sn", "2a", -0.0046, 0, 0.1776], ["Sn", "2a", 0.4702, 0.2118, 0.5755], ["O", "2a", 0.2015, 0.282, 0.7665], ["O", "2a", 0.3336, 0.9536, 0.4592], ["F", "2a", 0.2017, 0.2485, 0.2446], ["F", "2a", 0.2265, 0.6347, 0.6085], ["F", "2a", 0.2335, 0.9333, 0.9603], ["F", "2a", 0.2707, 0.6013, 0.1252]], "relaxed_in": "r²SCAN", "starting_structure": "a calculated one from the Open Quantum Materials Database"}, "ground_state": {"method": "r²SCAN", "program": "dft", "energy_above_hull_meV_per_atom": 111, "band_gap_eV": 2.04, "band_gap_with_spin_orbit_eV": 2.04, "magnetic_order": "none"}, "run_times": {"this_property": ["HSE06 single point with band energies, 2 runs (16 atoms): 8 s (20 k-points, bands at 1 k-point) and 22 s (48 k-points, bands at 4 k-points) on 16 vCPUs (AMD EPYC).", "HSE06+SOC single point with band energies (16 atoms, 20 k-points, bands at 1 k-point): 65 s on 16 vCPUs (AMD EPYC).", "Together these used 25 vCPU-minutes."]}}